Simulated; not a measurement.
{"step": "Al(C2H5)3* → Al(C2H5)2* + C2H5*", "covered_by": "dmap*, 4 in the cell, or 2.4 a nm²", "abbreviations": {"dmap": "1-dimethylamino-2-propoxide, C5H12NO"}, "face": "NiAl(110)", "about": "Part of a network of reactions for the thermal atomic layer deposition of NiAl on itself. The slab was cut from the crystal at rev-vdW-DF2's lattice (a = 2.881 Å), and is 6.2 Å thick, with its lowest 50% of atoms held and Al and Ni outermost. In rev-vdW-DF2 it had the lowest surface energy of 8 endings of 5 low-index faces that aren't polar, each in its smallest cell, at chemical potentials midway between those of the film's equilibria with its two neighbouring solids. In rev-vdW-DF2's tests of this slab with Cl, CO and an adatom, a finer k-mesh than the energies' moved an energy of adsorption by up to 0.02 eV (1.2%), a wider cell (where the site was the same) by 0.01 eV (1.1%), and more held layers by 0.04 eV (2.9%), where the percentages are of those energies' mean size.", "method": "Plane-wave PAW DFT in our DFT code. rev-vdW-DF2 made the structures and vibrations, from starts that learned potentials proposed, and r²SCAN+rVV10, optB88-vdW and RPBE are single points on those structures. optB88-vdW is close kin to rev-vdW-DF2, so their agreement shows little. RPBE has no dispersion, so it binds large fragments too weakly, to the slab and to each other. A star marks what is adsorbed. Energies are electronic, with no zero-point energy unless they say so. PET-MAD ran with D3 dispersion. The slab is Al56Ni56, with its lowest 56 atoms held, in a cell of 1.64 nm² by 27.5 Å, with a dipole correction. Its k-mesh is 2×2 shifted for structures and 3×3 for energies, which are extrapolated from a Gaussian smearing of 0.2 eV. Each energy had a search for lower electronic states. rev-vdW-DF2's also tested for a magnet, and the other methods have spin only where it found one. In a bond or a structure the slab's atoms are marked (s) and the layer's (l), and z is from the slab's highest atom under the layer alone. Atoms count as bonded within 1.22 times the sum of their covalent radii plus 0.1 Å, and hollows of different stacking aren't told apart. Wavenumbers are with the slab held still, so by the reduced mass the stretch of a bond to one of its atoms is too low, by up to about half where that atom is much the lighter. The layer is held still too, so the stretch of a heavy atom's bond to one of its light atoms can be several times too low. The layer's copies are spectators, and whatever the equation names is added to them. Every structure has that same count, which stay whole on the slab but are arranged anew, and its energy is taken against the layer alone, as its own search arranged it, which needn't be the lowest way. What is added can squeeze the spectators into the rest of a small cell, which can cost more than on a wide face at this coverage. Only a metal atom that is added, bare or in a complex, may bond to spectators, and not if one of its ligands is their like. Any other bond to one counts as another species, and so as another step. Whether such a layer would form, or last at a process's temperature, isn't tested here. Each reactant and product is at its lowest found, in a cell of its own with the whole layer. But Al(C2H5)3* was sought by landing the free molecule, so a lower form may lie behind a barrier. A path may pass through such a form, and the values still count from the given one.", "the_layer_alone_in_rev-vdW-DF2": {"copies_by_their_bonds": {"N to 1 Al; O to 1 Al and 1 Ni": 2, "N to 1 Al; O to 1 Al": 1, "O to 2 Al": 1}}, "search": "The learned potential PET-MAD began 18 scans and 40 guesses with the bonds half made, tried tops in 64 further arrangements of the spectators, and refined the lowest. DFT tried 3 of its lowest paths, and a lower one may exist. Moves between sites, of the spectators too, are taken to be faster than the step.", "known_errors": ["Against 15 barriers of small molecules on Ru, Rh, Ir and NiAl, derived from measurements (three are those of functionals that match molecular beams, one of them RPBE), the mean absolute error was 0.41 eV (46% of the mean size) in rev-vdW-DF2, 0.50 (55%) in r²SCAN+rVV10, 0.35 (39%) in optB88-vdW and 0.16 (18%) in RPBE. On average rev-vdW-DF2 put the 7 from the gas 0.56 eV (77%) too low, the 5 splittings on the surface 0.29 eV (31%) too low and the 3 recombinations 0.28 eV (22%) too high. In rev-vdW-DF2, 29 differences between them of over 0.2 eV (0.87 on average) were 58% off, and 86% had the right sign. So rev-vdW-DF2 missed our pass mark (0.2 eV and 25%, with differences under 50% off and 85% right in sign). RPBE met it. Trends between faces are barely tested. No measured case had a halogen, a precursor or a large ligand, or was on Mo or a silicide.", "In all 26 whole reactions that were checked against tabulated enthalpies (of metal halides, carbonyls and RuO₄), all four methods put the way from the gaseous precursor to the film too far uphill, by a mean 1.6 to 1.9 eV a molecule (47% to 57% of the mean size). Their spread doesn't show this error, and how it's shared among the steps is unknown.", "That check is of clean faces. Among spectators only two values were checked, water's binding among O on Ru and CO's barrier to burning among O on Rh (with 0.44 of a layer, against the measured 0.5), and the mean absolute error was 0.18 eV (20% of the mean size) in rev-vdW-DF2, 0.33 (37%) in r²SCAN+rVV10, 0.18 (21%) in optB88-vdW and 0.27 (30%) in RPBE. These are too few for a pass.", "A lower arrangement may exist. A fragment that is no step's reactant has seldom had such a start.", "Of 161 random states and tops on covered faces, a search twice as long from another seed found one lower by over 0.1 eV for 29 (18%), by 1.12 eV at most, and only a higher one for 25. It found one for 1 of the 2 that had none.", "In 14 random cases with no spin in the narrower cells, VASP's r²SCAN+rVV10 gave the saddles' heights over their two ends within 0.008 eV of this program's on average (1.0% of their mean size), and 0.04 eV at worst."], "outcome": "The top is a saddle that was converged on DFT's forces, with a negative curvature along its mode. DFT relaxations from its two sides gave the structures before and after it. Those could stop at 0.05 eV/Å, so either may be a shelf and no true minimum.", "top_above_the_reactants_eV": {"covered": {"rev-vdW-DF2": 0.67, "r²SCAN+rVV10": 0.56, "optB88-vdW": 0.71, "RPBE": 1.44, "range": "0.88 eV, 104% of their mean size (0.15 eV without RPBE)"}, "clean": {"r²SCAN+rVV10": 0.19, "optB88-vdW": 0.27, "RPBE": 0.26}}, "top_above_the_free_molecule_eV": {"covered": {"rev-vdW-DF2": 0.13, "r²SCAN+rVV10": 0.0, "optB88-vdW": -0.08, "RPBE": 1.81, "range": "1.89 eV, 374% of their mean size (0.21 eV without RPBE)", "signs": "differ"}, "clean": {"r²SCAN+rVV10": -1.18, "RPBE": 0.42}}, "rise_of_the_top_from_the_clean_face_eV": {"r²SCAN+rVV10": 1.18, "optB88-vdW": 0.9, "RPBE": 1.39, "signs": "agree"}, "rates": {"about": "By transition-state theory, at kT/h over the highest in free energy of the top and the two sides, with no tunnelling, diffusion or count of equivalent paths. Where two fragments meet, a constant is per site, and is to be multiplied by both coverages. The adsorbate's atoms vibrate harmonically on a rigid slab, with imaginary modes and those under 50 cm⁻¹ raised to that, which understates the entropy of what is loosely bound. They leave out the layer's own vibrations and the entropy of its arrangements. The products apart have no energy here, so no rise to them is counted.", "°C": [200, 300, 400], "forward": {"rev-vdW-DF2_zero_point_change_to_the_top_eV": 0.06, "rev-vdW-DF2_prefactor_over_the_top_at_300_°C_per_s": "1.8e+09", "log10_rate_constant_per_s": {"rev-vdW-DF2": [1.5, 2.8, 3.7], "r²SCAN+rVV10": [2.8, 3.8, 4.6], "optB88-vdW": [1.2, 2.5, 3.4], "RPBE": [-6.6, -3.9, -2.0], "range": [9.4, 7.7, 6.6], "range_without_RPBE": [1.6, 1.3, 1.2]}}, "from_the_gas": {"about": "Of an ideal gas that is trapped at every collision, and then either leaves or takes this step, on 15 sites a nm². It assumes a free way to where the path begins, which may be a ready hole in the layer, so the real chance may be orders of magnitude lower.", "collisions_per_site_and_s_at_10_Pa": [7600.0, 6900.0, 6300.0], "log10_chance_per_collision_if_the_way_in_is_free": {"rev-vdW-DF2": [-11.0, -10.5, -10.2], "r²SCAN+rVV10": [-9.6, -9.4, -9.2], "optB88-vdW": [-8.9, -8.8, -8.7], "RPBE": [-28.9, -25.4, -22.8], "range": [20.0, 16.6, 14.1], "range_without_RPBE": [2.1, 1.7, 1.5]}}}, "in_rev-vdW-DF2": {"apart": {"Al(C2H5)3*": "it lies clear of the slab"}, "along_the_path": {"before": {"eV_against_the_top_on_the_structures_mesh": -0.01, "parting_Al1–C9_Å": 2.36, "bonded": "Al to 1 Al and 2 Ni; C to 1 Ni"}, "top": {"eV_against_the_top_on_the_structures_mesh": 0.0, "parting_Al1–C9_Å": 2.6, "bonded": "Al to 1 Al and 1 Ni; C to 1 Ni"}, "after": {"eV_against_the_top_on_the_structures_mesh": -0.04, "parting_Al1–C9_Å": 3.17, "bonded": "Al to 1 Al and 1 Ni; C to 1 Ni"}}, "at_the_top": {"bonds_to_the_slab_Å": {"Al1–Ni(s)": [2.37], "Al1–Al(s)": [3.01], "C9–Ni(s)": [2.03]}, "own_bonds_Å": {"Al1–C2": 2.03, "C2–C5": 1.53, "Al1–H11": 1.98, "C9–C12": 1.53, "Al1–C16": 2.02, "C16–C19": 1.53}, "bader_charge_e": 0.12, "bader_charges_e": {"Al1": 2.02, "C2": -0.61, "C5": 0.04, "C9": -0.25, "C12": -0.01, "C16": -0.6, "C19": 0.03}, "work_function_eV": {"the_layer_alone": 2.76, "with_it": 3.19}, "wavenumbers_cm-1": "41 77 108 124 126 132 144 148 178 189 217 232 256 285 303 331 337 346 419 496 548 566 594 608 887 894 912 931 946 964 987 993 1005 1155 1169 1170 1191 1210 1238 1343 1350 1353 1386 1388 1428 1437 1439 1445 1451 1453 1463 2822 2874 2889 2890 2897 2912 2927 2951 2952 2957 2972 2981 2984 3033 3069", "to_the_nearest_spectators_Å": ["H3–H(l) 1.81", "H10–C(l) 2.29", "H14–O(l) 2.40"], "structure_Å": "Al1 0.00 0.00 1.68; C2 0.66 -1.41 2.98; H3 0.78 -2.35 2.40; H4 -0.24 -1.58 3.60; C5 1.85 -1.27 3.93; H6 2.81 -1.33 3.40; H7 1.86 -2.07 4.69; H8 1.84 -0.31 4.47; C9 -2.27 -1.26 1.73; H10 -3.27 -0.83 1.84; H11 -1.75 -0.56 2.43; C12 -2.25 -2.63 2.40; H13 -2.36 -2.54 3.50; H14 -3.08 -3.26 2.04; H15 -1.32 -3.19 2.21; C16 -0.58 1.62 2.75; H17 -0.21 2.54 2.25; H18 -1.67 1.67 2.60; C19 -0.25 1.66 4.24; H20 -0.72 2.51 4.77; H21 -0.57 0.74 4.75; H22 0.84 1.74 4.42; Al(s) 0.35 -2.04 -0.50; Ni(s) 0.32 0.48 -0.62; Ni(s) -1.96 -1.15 -0.27; H(l) 0.75 -4.16 2.44; C(l) -5.43 -1.21 2.49; O(l) -4.60 -5.12 1.97"}}, "notes": ["Al(C2H5)3* is bound differently on the clean face (Al to 2 Al and 2 Ni; C to 1 Al), so the two faces' values are of unlike states.", "Some of the clean face's values are from a cell of another width.", "In RPBE the reactant lies above the free molecule at this structure, so barriers and rates from that state mean little there."], "doubts": ["The barrier to getting through the layer from the gas has no estimate here, and may be what limits this step.", "Some of these results are doubtful; see the notes after them."], "notes_on_the_results": {"doubts": ["On PET-MAD 7 of 56 starts of Al(C2H5)3* broke up, so it may split where it reaches the slab, as most of those starts put it in a ready hole in the layer. Its state is only the lowest that stayed whole.", "On a rigid slab the saddle has no imaginary mode, so its lowest one is left out of the rates."]}, "run_times": ["a search for a fragment's layers with the learned potential PET-MAD (283 atoms): 6,608 s on 16 vCPUs (AMD EPYC).", "anneals by molecular dynamics, and relaxations with a learned potential, and not DFT (188 atoms): 114 s on one shared H100.", "relaxations with a learned potential, and not DFT (188 atoms): 2 s on one shared H100.", "rev-vdW-DF2 relaxation of a slab in our DFT code, 4 runs (188 atoms): 220 to 413 s each on 16 vCPUs (AMD EPYC).", "rev-vdW-DF2 single point on a slab in our DFT code, with a search for lower electronic states, 2 runs (188 atoms): 56 to 491 s each on 16 vCPUs (AMD EPYC).", "a search for a fragment's poses with the learned potential PET-MAD (134 atoms): 1,502 s on 16 vCPUs (AMD EPYC).", "a search for a step's saddles with the learned potential PET-MAD, 2 runs (134 to 210 atoms): 1,001 to 4,515 s each on 16 vCPUs (Intel Xeon).", "a search for a fragment's poses among spectators with the learned potential PET-MAD (210 atoms): 3,134 s on 16 vCPUs (AMD EPYC).", "rev-vdW-DF2 search for a saddle and its ends in our DFT code, with the learned potential PET-MAD choosing the steps (210 atoms): 2,039 s on 16 vCPUs (Intel Xeon).", "r²SCAN+rVV10 single point on a slab in our DFT code, with a search for lower electronic states (188 atoms): 586 s on 16 vCPUs (AMD EPYC).", "optB88-vdW single point on a slab in our DFT code, with a search for lower electronic states (188 atoms): 96 s on 16 vCPUs (AMD EPYC).", "RPBE single point on a slab in our DFT code, with a search for lower electronic states (188 atoms): 74 s on 16 vCPUs (AMD EPYC).", "rev-vdW-DF2 single point on a slab in our DFT code, with a search for lower electronic states (210 atoms): 254 s on 32 vCPUs (AMD EPYC).", "r²SCAN+rVV10 single point on a slab in our DFT code, with a search for lower electronic states (210 atoms): 179 s on 32 vCPUs (AMD EPYC).", "optB88-vdW single point on a slab in our DFT code, with a search for lower electronic states (210 atoms): 62 s on 32 vCPUs (AMD EPYC).", "RPBE single point on a slab in our DFT code, with a search for lower electronic states (210 atoms): 56 s on 32 vCPUs (AMD EPYC).", "rev-vdW-DF2 force constants of an adsorbate by finite differences in our DFT code, 4 runs (210 atoms): 928 to 1,386 s each on 16 vCPUs (AMD EPYC, Intel Xeon)."]}